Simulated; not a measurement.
{"title": "On β-ZrF₄(100) with one added ZrF₄ unit, B(CH₃)₃ hands one CH₃ to one Zr atom, and leaves with one of the surface's halogen atoms", "sort": "barrier of a ligand exchange", "process": "A model of a step in thermal atomic layer etching. Materials and reagents are varied systematically, so this pair needn't be a known or workable etch.", "equation": "F* + B(CH₃)₃ → CH₃* + BF(CH₃)₂", "notation": "A star marks what is bound to the surface. Each gas is the one written molecule, though some would condense or form dimers, as those of Al and Ga do strongly.", "surface": "β-ZrF₄(100) with one added ZrF₄ unit. The reacting atom is the added Zr. It starts with 6 F as neighbours, of which 2 F are terminal. Only paths that hand the ligand to that atom were searched. A deeper search found a form 0.06 eV lower in r²SCAN+rVV10, from which no path was sought.", "series": [{"series": "On fluorides and fluorinated surfaces, B(CH₃)₃ hands one CH₃ to a metal atom, and leaves with one of the surface's halogen atoms", "what_changes": "the surface", "here": "β-ZrF₄(100) with one added ZrF₄ unit"}, {"series": "On surfaces of ZrF₄, B(CH₃)₃ hands one CH₃ to a metal atom, and leaves with one of the surface's halogen atoms", "what_changes": "the face or the site", "here": "β-ZrF₄(100) with one added ZrF₄ unit"}, {"series": "On β-ZrF₄(100) with one added ZrF₄ unit, a reagent hands one CH₃ to one Zr atom, and leaves with one of the surface's halogen atoms", "what_changes": "the reagent", "here": "B(CH₃)₃"}, {"series": "On β-ZrF₄(100) with one added ZrF₄ unit, M(CH₃)₃ hands one CH₃ to one Zr atom, and leaves with one of the surface's halogen atoms", "what_changes": "the central atom M", "here": "B"}, {"series": "On β-ZrF₄(100) with one added ZrF₄ unit, BL₃ hands one L to one Zr atom, and leaves with one of the surface's halogen atoms", "what_changes": "the ligand L", "here": "CH₃"}], "method": {"slab": "The slab was cut from the crystal, at r²SCAN+rVV10's lattice, as a stoichiometric and nonpolar one whose ending the learned potential PET-MAD chose. Both its sides were relaxed in r²SCAN+rVV10 before its lowest atoms were held. One formula unit was then put on top, in the lowest place that the potential found, as a model of a rough surface. A search with that potential then led to a lower form of its top, which DFT confirmed and relaxed. For this record DFT relaxed all but the 54 held atoms of the slab's 165 (Zr₃₃F₁₃₂), in a periodic cell of 12.59 by 12.59 Å at 75° (1.54 nm²) that is 32.5 Å high.", "dft": "Plane-wave PAW DFT, with a cutoff of 570 eV (around which the plane waves fade out), the Γ point alone, Gaussian smearing of 0.02 eV and a dipole correction. Each gas is one molecule in a box, at the same cutoff. Structures were converged on r²SCAN+rVV10's own forces, to 0.03 eV/Å unless a doubt says otherwise, by our optimiser, in which a learned potential only chooses the next point. Each energy is then a single point with a search for lower electronic states, magnetic ones included. The values in HSE06-D3(BJ), rev-vdW-DF2, RPBE and ωB97M-V are such single points on r²SCAN+rVV10's structures, and not those methods' own minima or saddles. RPBE has no dispersion term, so can put a state that dispersion binds, as it does a large adsorbed molecule, far too high.", "search": "Paths were searched with the potential PET-MAD (PET-MAD-S 1.6, learned from r²SCAN without spin), with D3(BJ) added. From 42 choices of reacting atoms it relaxed 224 poses with the bonds half made, tried to climb from 40 of them to saddles, and drove the bonds from 20 other starts, and found 41 paths, repeats included. The choices were of these sorts: B goes to a terminal F of the same Zr atom; B goes to a terminal F that isn't bonded to that Zr atom; B goes to a bridging F of the same Zr atom; B goes to a bridging F that isn't bonded to that Zr atom. 6 of the lowest paths were then tried in DFT. The record gives one that runs downhill from the gas if there is one, and otherwise the lowest, preferring those without side reactions. Each saddle has a negative curvature in DFT, and was followed down on both sides. A lower path, or another reaction altogether, may exist. Any barrier between the gas and the path's start wasn't searched for in DFT. Where a path's products lie above its saddle, it was ranked mostly by their energy in the potential. The potential also searched for deeper bound states, from about 30 starts in which the ligand had already passed. In r²SCAN+rVV10, none had a rise to the products over 0.1 eV above the path's largest.", "zero_point_terms": "They are harmonic, from the vibrations of 20 atoms at and around the reacting bonds, with all the others held.", "warnings": "The optimiser's points go through the program's interface for dynamics, which can warn of a trajectory's energy whenever the search jumps to an unrelated structure. A real change of electronic state at a given structure shows against its single point, and is then listed as a doubt."}, "known_errors": ["This sort missed our check against the temperatures at which chlorosilanes begin to exchange Cl for F on fluoride powders, which tests only an order. Over 14 cases, the path's highest point over the free reagent in r²SCAN+rVV10 put 16 of 22 like pairs (73%) in the measured order, where the mark was 75% and chance gives 50%. No other reagent or sort of surface was tested. Si(CH₃)₄, which doesn't react, lay above SiCl₄ on 5 of the 5 fluorides that have both values, where the mark was 5 of 6. No single step's measured barrier was found.", "A search with twice the effort and another seed led DFT to a highest saddle or a product over 0.1 eV lower in 8 of 28 repeated cases (by up to 1.19 eV), and to another sort of outcome in 3. On bare oxides alone, it found a lower one in 4 of 7. A finer k-mesh changed 14 cases' energies by 0.003 eV on average (0.4% of their mean size), and by at most 0.01.", "Molecules and crystals passed our check of the changes between like cases, against measured or tabulated enthalpies, which include the vibrations that these energies lack. r²SCAN+rVV10's mean errors, with their shares of the enthalpies' mean size, were 0.17 eV (5%) for 19 sublimations of halides, 0.10 eV (9%) for 13 gaseous dimers and adducts, 0.31 eV (33%) for 9 gas reactions that each exchange two to four F for Cl (half of it from InF₃ alone) and 0.33 eV (35%) for 4 reactions that form gaseous acetylacetonates. In the first two groups its values mostly lie above the enthalpies. On r²SCAN+rVV10's structures the four shares were 4, 8, 50 and 52% in HSE06-D3(BJ); 11, 10, 39 and 46% in rev-vdW-DF2; 43, 42, 41 and 53% in RPBE; 4, 5, 35 and 24% in ωB97M-V.", "Energies are electronic ones, extrapolated to no smearing, with no zero-point, thermal or entropy terms and no spin–orbit coupling. They hold for this slab and coverage, and the slab's size wasn't varied for this case."], "doubts": ["Some of these results are doubtful; see the notes after them."], "reacting_bonds": {"site_and_mechanism": "B goes to a terminal F of the same Zr atom", "bonds_to_form": ["C171–Zr161", "B166–F162"], "bonds_to_break": ["B166–C171"], "bonds_free_to_break_or_stay": ["F162–Zr161"]}, "outcome": "One saddle was found on the path. The step's largest rise is from the path's start to the products apart.", "values": [{"quantity": "barrier", "definition": "The energy of the saddle less that of the path's start.", "eV": {"r²SCAN+rVV10": 0.54, "HSE06-D3(BJ)": 0.59, "rev-vdW-DF2": 0.59, "RPBE": 0.76, "ωB97M-V": 0.54}, "agreement": "The slab's 4 methods with dispersion span 0.05 eV, or 9% of r²SCAN+rVV10's value.", "zero_point_term_to_add_eV": {"r²SCAN+rVV10": 0.01}}, {"quantity": "saddle's energy from the gas", "definition": "The energy of the saddle less that of the reactants apart. It's negative where the saddle lies below the gas's level.", "eV": {"r²SCAN+rVV10": 0.19, "HSE06-D3(BJ)": 0.28, "rev-vdW-DF2": 0.38, "RPBE": 1.07, "ωB97M-V": 0.23}, "agreement": "The slab's 4 methods with dispersion agree on the sign, and span 0.19 eV, or 100% of r²SCAN+rVV10's value. RPBE, without dispersion, has the same sign as r²SCAN+rVV10.", "zero_point_term_to_add_eV": {"r²SCAN+rVV10": 0.07}}, {"quantity": "reverse barrier", "definition": "The energy of the saddle less that of the path's end.", "eV": {"r²SCAN+rVV10": 0.05, "HSE06-D3(BJ)": 0.07, "rev-vdW-DF2": 0.04, "RPBE": 0.14, "ωB97M-V": 0.07}, "agreement": "The slab's 4 methods with dispersion span 0.03 eV.", "zero_point_term_to_add_eV": {"r²SCAN+rVV10": 0.03}}, {"quantity": "largest rise", "definition": "Each method's own largest rise from one state to a later one, between the reactants and the products, among the states that it calculated. In r²SCAN+rVV10 it's from the path's start to the products apart.", "eV": {"r²SCAN+rVV10": 1.19, "HSE06-D3(BJ)": 1.09, "rev-vdW-DF2": 1.08, "RPBE": 1.07, "ωB97M-V": 1.17}, "agreement": "The slab's 4 methods with dispersion span 0.11 eV, or 9% of r²SCAN+rVV10's value.", "zero_point_term_to_add_eV": {"r²SCAN+rVV10": -0.08}}, {"quantity": "adsorption energy", "definition": "The energy of the path's start less that of the reactants apart. It's negative where the gas binds, before it reacts. Only places near the reacting sites were searched.", "eV": {"r²SCAN+rVV10": -0.34, "HSE06-D3(BJ)": -0.31, "rev-vdW-DF2": -0.2, "RPBE": 0.31, "ωB97M-V": -0.31}, "agreement": "The slab's 4 methods with dispersion agree on the sign, and span 0.14 eV, or 41% of r²SCAN+rVV10's value. RPBE, without dispersion, has the opposite sign to r²SCAN+rVV10.", "zero_point_term_to_add_eV": {"r²SCAN+rVV10": 0.05}}, {"quantity": "reaction energy", "definition": "The energy of the products apart less that of the reactants apart. It's negative where the step releases energy. The surface after was relaxed from this path's end, and may not be in its lowest form.", "eV": {"r²SCAN+rVV10": 0.85, "HSE06-D3(BJ)": 0.78, "rev-vdW-DF2": 0.88, "RPBE": 0.9, "ωB97M-V": 0.86}, "agreement": "The slab's 4 methods with dispersion agree on the sign, and span 0.10 eV, or 12% of r²SCAN+rVV10's value. RPBE, without dispersion, has the same sign as r²SCAN+rVV10.", "zero_point_term_to_add_eV": {"r²SCAN+rVV10": -0.03}}, {"quantity": "reaction energy before anything leaves", "definition": "The energy of the path's end less that of the reactants apart.", "eV": {"r²SCAN+rVV10": 0.15, "HSE06-D3(BJ)": 0.21, "rev-vdW-DF2": 0.34, "RPBE": 0.93, "ωB97M-V": 0.16}, "agreement": "The slab's 4 methods with dispersion agree on the sign, and span 0.19 eV, or 127% of r²SCAN+rVV10's value. RPBE, without dispersion, has the same sign as r²SCAN+rVV10.", "zero_point_term_to_add_eV": {"r²SCAN+rVV10": 0.04}}, {"quantity": "desorption energy of what leaves", "definition": "The energy of the products apart less that of the path's end. It includes the surface's relaxation afterwards, and no barrier to it was searched for.", "eV": {"r²SCAN+rVV10": 0.71, "HSE06-D3(BJ)": 0.57, "rev-vdW-DF2": 0.54, "RPBE": -0.03, "ωB97M-V": 0.69}, "agreement": "The slab's 4 methods with dispersion agree on the sign, and span 0.17 eV, or 24% of r²SCAN+rVV10's value.", "zero_point_term_to_add_eV": {"r²SCAN+rVV10": -0.06}}, {"quantity": "reaction energy once the surface has settled", "definition": "The same equation's energy, with the surface after in the lowest form that a separate search found for the ligand on that atom. It was relaxed by DFT, at a cutoff of 570 eV throughout, and no path to it was calculated. This record's doubts don't cover that form. It counts from the lower form of the starting surface, and not from the path's own. Any moves count from a rebuilt surface, 0.06 eV below the prepared one in r²SCAN+rVV10, in which the Zr atom has 6 F as neighbours. r²SCAN+rVV10 chose those forms, and in rev-vdW-DF2, RPBE and HSE06-D3(BJ) the path's own starting surface is lower.", "eV": {"r²SCAN+rVV10": 0.83, "rev-vdW-DF2": 0.66, "RPBE": 0.16, "HSE06-D3(BJ)": 0.6, "ωB97M-V": 0.85}, "agreement": "The slab's 4 methods with dispersion agree on the sign, and span 0.25 eV, or 30% of r²SCAN+rVV10's value. RPBE, without dispersion, has the same sign as r²SCAN+rVV10."}], "rate_constants": {"about": "log₁₀ of rates in s⁻¹ over one saddle at one site, by harmonic transition-state theory. Each takes its method's energies, and r²SCAN+rVV10's quantum vibrations of the atoms that the zero-point terms cover, with those under 50 cm⁻¹ raised to that. The spread is that of the methods with dispersion. It isn't the whole error, since tunnelling, other paths, anharmonic motion and the other atoms' entropy are left out. None is given where a barrier is too low for the theory, or from a molecule that the method binds by under 3kT. They haven't been checked against measurements, and aren't rates of growth or etching.", "tables": [{"of": "From the gas over the saddle. It's for a free site and an ideal gas at 1 Torr, and holds while adsorbed molecules mostly desorb again. None is given where they would mostly fill the site. The products lie above this saddle, so the whole step can be far slower.", "rates": [{"celsius": 150, "log10_per_second": {"r²SCAN+rVV10": -4.1, "HSE06-D3(BJ)": -5.1, "rev-vdW-DF2": -6.4, "RPBE": -14.6, "ωB97M-V": -4.6}, "spread_in_decades": 2.3}, {"celsius": 250, "log10_per_second": {"r²SCAN+rVV10": -3.5, "HSE06-D3(BJ)": -4.3, "rev-vdW-DF2": -5.3, "RPBE": -12.0, "ωB97M-V": -3.9}, "spread_in_decades": 1.8}, {"celsius": 350, "log10_per_second": {"r²SCAN+rVV10": -3.1, "HSE06-D3(BJ)": -3.7, "rev-vdW-DF2": -4.6, "RPBE": -10.2, "ωB97M-V": -3.4}, "spread_in_decades": 1.5}]}, {"of": "From the path's start over the saddle. The molecule can desorb instead, so this doesn't rank gases by how readily they react. The products lie above this saddle, so the whole step can be far slower.", "rates": [{"celsius": 150, "log10_per_second": {"r²SCAN+rVV10": 4.4, "HSE06-D3(BJ)": 3.8, "rev-vdW-DF2": 3.8, "RPBE": null, "ωB97M-V": 4.3}, "spread_in_decades": 0.6}, {"celsius": 250, "log10_per_second": {"r²SCAN+rVV10": 5.7, "HSE06-D3(BJ)": 5.2, "rev-vdW-DF2": 5.2, "RPBE": null, "ωB97M-V": 5.6}, "spread_in_decades": 0.5}, {"celsius": 350, "log10_per_second": {"r²SCAN+rVV10": 6.5, "HSE06-D3(BJ)": 6.1, "rev-vdW-DF2": null, "RPBE": null, "ωB97M-V": 6.4}}]}, {"of": "Backwards from the path's end over the saddle. The molecule can desorb instead, so this doesn't rank gases by how readily they react.", "rates": [{"celsius": 150, "log10_per_second": {"r²SCAN+rVV10": 10.6, "HSE06-D3(BJ)": 10.4, "rev-vdW-DF2": 10.7, "RPBE": null, "ωB97M-V": 10.3}, "spread_in_decades": 0.4}, {"celsius": 250, "log10_per_second": {"r²SCAN+rVV10": 10.7, "HSE06-D3(BJ)": 10.6, "rev-vdW-DF2": 10.8, "RPBE": null, "ωB97M-V": 10.5}, "spread_in_decades": 0.3}, {"celsius": 350, "log10_per_second": {"r²SCAN+rVV10": 10.8, "HSE06-D3(BJ)": 10.7, "rev-vdW-DF2": 10.9, "RPBE": null, "ωB97M-V": 10.6}, "spread_in_decades": 0.3}]}]}, "states": {"about": "All of these are r²SCAN+rVV10's, unless a key names another method. An atom's number is its place in the cell, and a bonded neighbour is any atom within about 1.3 times the sum of the covalent radii, which at a saddle can be a mere contact. Energies count from the surface before the step, with any arriving gas far away. An imaginary wavenumber is from DFT's curvature along a direction that the optimiser's model gave, so its size is a lower limit. Stiff vibrations are the harmonic ones above 1300 cm⁻¹, of the atoms around the reacting bonds alone. A slab's gap and edges are those of the whole thin slab at its k-points, surface states and underside included, so they aren't the material's own. Where a molecule has no bound empty level, its LUMO is a state of its box. The dipole is the whole cell's, and is positive where its positive end is on top.", "in_order": [{"state": "the surface before the step", "is": "a minimum", "lengths_Å": {"F162–Zr161": 1.89}, "bonded_neighbours_Å": {"Zr161": "F164 1.88, F162 1.89, F165 2.09, F146 2.10, F163 2.16, F141 2.16", "F162": "Zr161 1.89"}, "bader_charges_e": {"Zr161": 2.86, "F162": -0.67}, "gap_eV": {"r²SCAN+rVV10": 5.22, "HSE06-D3(BJ)": 6.74}, "band_edges_from_the_vacuum_eV": {"r²SCAN+rVV10": {"highest_filled": -10.55, "lowest_empty": -5.33}, "HSE06-D3(BJ)": {"highest_filled": -11.74, "lowest_empty": -4.99}}, "dipole_e_Å": -0.05}, {"state": "the arriving gas", "is": "a molecule of BC₃H₉", "lengths_Å": {"B166–C171": 1.57}, "bonded_neighbours_Å": {"B166": "C175 1.57, C167 1.57, C171 1.57", "C171": "H174 1.09, H172 1.09, H173 1.10, B166 1.57"}, "bader_charges_e": {"B166": 2.08, "C171": -0.67}, "homo_lumo_gap_eV": {"r²SCAN+rVV10": 6.66, "HSE06-D3(BJ)": 7.56}}, {"state": "the path's start", "is": "a minimum", "energy_eV": -0.34, "lengths_Å": {"C171–Zr161": 3.06, "B166–F162": 2.76, "B166–C171": 1.58, "F162–Zr161": 1.9}, "bonded_neighbours_Å": {"Zr161": "F164 1.88, F162 1.90, F146 2.08, F165 2.14, F141 2.14, F163 2.20", "F162": "Zr161 1.90", "B166": "C167 1.56, C175 1.56, C171 1.58", "C171": "H172 1.10, H174 1.10, H173 1.10, B166 1.58"}, "bader_charges_e": {"Zr161": 2.85, "F162": -0.67, "B166": 2.08, "C171": -0.67, "sum over the atoms from the gas": 0.05}, "gap_eV": {"r²SCAN+rVV10": 2.66, "HSE06-D3(BJ)": 3.72}, "dipole_e_Å": 0.16}, {"state": "the saddle", "is": "a saddle", "energy_eV": 0.19, "lengths_Å": {"C171–Zr161": 2.28, "B166–F162": 1.43, "B166–C171": 2.39, "F162–Zr161": 2.18}, "angles_deg": {"B166–C171–Zr161": 80, "F162–Zr161–C171": 78, "C171–B166–F162": 92, "Zr161–F162–B166": 110}, "imaginary_wavenumber_per_cm": 153, "bonded_neighbours_Å": {"Zr161": "F164 1.88, F146 2.07, F141 2.16, F165 2.18, F162 2.18, F163 2.26, C171 2.28", "F162": "B166 1.43, Zr161 2.18", "B166": "F162 1.43, C175 1.55, C167 1.56", "C171": "H173 1.09, H172 1.09, H174 1.11, Zr161 2.28"}, "bader_charges_e": {"Zr161": 2.74, "F162": -0.84, "B166": 2.15, "C171": -0.51}, "gap_eV": {"r²SCAN+rVV10": 2.71, "HSE06-D3(BJ)": 3.68}, "dipole_e_Å": 0.61}, {"state": "the path's end", "is": "a minimum", "energy_eV": 0.15, "lengths_Å": {"C171–Zr161": 2.24, "B166–F162": 1.4, "B166–C171": 2.91, "F162–Zr161": 2.27}, "bonded_neighbours_Å": {"Zr161": "F164 1.89, F146 2.07, F141 2.16, F165 2.22, F163 2.26, F162 2.27, C171 2.24", "F162": "B166 1.40, Zr161 2.27", "B166": "F162 1.40, C175 1.54, C167 1.55", "C171": "H172 1.09, H173 1.09, H174 1.10, Zr161 2.24"}, "bader_charges_e": {"Zr161": 2.72, "F162": -0.84, "B166": 2.2, "C171": -0.47}, "gap_eV": {"r²SCAN+rVV10": 2.39, "HSE06-D3(BJ)": 3.4}, "dipole_e_Å": 0.76}, {"state": "the surface after the step", "is": "a minimum", "lengths_Å": {"C171–Zr161": 2.2}, "stiff_vibrations_per_cm": [1398, 1417, 2973, 3063, 3103], "bonded_neighbours_Å": {"Zr161": "F164 1.88, F146 2.08, F141 2.12, F165 2.13, F163 2.23, C171 2.20", "C171": "H172 1.09, H174 1.09, H173 1.10, Zr161 2.20"}, "bader_charges_e": {"Zr161": 2.7, "C171": -0.5}, "gap_eV": {"r²SCAN+rVV10": 2.15, "HSE06-D3(BJ)": 3.18}, "band_edges_from_the_vacuum_eV": {"r²SCAN+rVV10": {"highest_filled": -7.24, "lowest_empty": -5.09}, "HSE06-D3(BJ)": {"highest_filled": -7.93, "lowest_empty": -4.75}}, "dipole_e_Å": 0.15}, {"state": "the leaving gas", "is": "a molecule of BC₂H₆F", "lengths_Å": {"B166–F162": 1.34}, "bonded_neighbours_Å": {"F162": "B166 1.34", "B166": "F162 1.34, C175 1.56, C167 1.56"}, "bader_charges_e": {"F162": -0.85, "B166": 2.21}, "homo_lumo_gap_eV": {"r²SCAN+rVV10": 6.97, "HSE06-D3(BJ)": 7.8}}]}, "structures": {"about": "Positions in Å of the reacting groups and the atoms that hold them, with the vacuum along +z. The minima and saddles are r²SCAN+rVV10's. The slab is periodic in its plane, so two bonded atoms may be printed a cell apart.", "the path's start": "F141 8.05 9.69 18.62; F146 10.62 7.70 18.37; Zr161 9.57 8.77 19.81; F162 8.34 8.72 21.25; F163 10.64 10.42 18.82; F164 11.06 8.57 20.95; F165 8.39 7.08 19.25; B166 8.22 11.21 22.42; C167 8.70 10.69 23.81; H168 7.92 10.21 24.39; H169 9.57 10.03 23.76; H170 9.02 11.57 24.38; C171 9.26 11.45 21.26; H172 8.81 11.37 20.26; H173 9.59 12.50 21.29; H174 10.19 10.87 21.35; C175 6.72 11.59 22.17; H176 6.56 12.33 21.38; H177 6.24 10.66 21.83; H178 6.18 11.89 23.07", "the saddle": "F141 8.02 9.65 18.70; F146 10.67 7.80 18.36; Zr161 9.59 8.73 19.86; F162 7.84 8.67 21.17; F163 10.67 10.38 18.77; F164 10.39 7.51 21.06; F165 8.30 7.08 19.25; B166 8.01 9.59 22.26; C167 8.40 8.89 23.59; H168 7.50 8.38 23.97; H169 9.16 8.12 23.45; H170 8.72 9.59 24.36; C171 10.08 10.37 21.37; H172 9.88 11.36 20.95; H173 10.01 10.45 22.46; H174 11.15 10.14 21.20; C175 7.24 10.94 22.08; H176 7.26 11.33 21.07; H177 6.19 10.75 22.33; H178 7.60 11.71 22.76", "the path's end": "F141 8.01 9.65 18.72; F146 10.69 7.80 18.38; Zr161 9.59 8.74 19.86; F162 7.76 8.70 21.19; F163 10.68 10.39 18.77; F164 10.30 7.47 21.07; F165 8.26 7.07 19.27; B166 7.52 9.42 22.37; C167 7.78 8.63 23.66; H168 6.89 8.02 23.87; H169 8.61 7.92 23.56; H170 7.94 9.26 24.54; C171 10.10 10.31 21.37; H172 9.73 11.31 21.11; H173 9.87 10.10 22.42; H174 11.19 10.34 21.30; C175 6.89 10.82 22.19; H176 7.11 11.29 21.23; H177 5.80 10.70 22.23; H178 7.15 11.50 23.00"}, "notes_on_the_results": {"doubts": ["The highest saddle lies 1.0 eV above the top of the potential's best path. Either the potential is that far off here, or DFT has lost a lower route."]}, "run_times": ["search for a molecule's low forms with the learned potential OrbMol-v2, 2 runs (10 to 13 atoms): 18 to 21 s each on 8 vCPUs (AMD EPYC).", "search for the step's paths with the learned potential PET-MAD and D3(BJ) (178 atoms): 7,410 s on 16 vCPUs (Intel Xeon).", "r²SCAN+rVV10 relaxation, with the learned potential PET-MAD choosing the steps, 13 runs (165 to 178 atoms): 107 to 780 s each on 16 vCPUs (AMD EPYC, AMD EPYC 9755, Intel Xeon, Intel Xeon 6975P-C).", "r²SCAN+rVV10 single point, with a search for lower electronic states, 16 runs (165 to 178 atoms): 182 to 586 s each on 16 vCPUs (AMD EPYC, AMD EPYC 9755, Intel Xeon 6975P-C, Intel Xeon Platinum 8259CL).", "r²SCAN+rVV10 relaxation of a molecule in the DFT code, with the learned potential PET-MAD choosing the steps, 3 runs (10 to 13 atoms): 39 to 85 s each on 8 vCPUs (AMD EPYC, AMD EPYC 9755, Intel Xeon).", "r²SCAN+rVV10 single point of a molecule in the DFT code, with a search for lower electronic states, 5 runs (10 to 13 atoms): 42 to 61 s each on 8 vCPUs (AMD EPYC, AMD EPYC 9755, Intel Xeon).", "r²SCAN+rVV10 search for saddles and their ends in the DFT code, with the learned potential PET-MAD choosing the steps (178 atoms): 3,635 s on 16 vCPUs (AMD EPYC).", "rev-vdW-DF2 single point of a molecule in the DFT code, with a search for lower electronic states, 4 runs (10 to 13 atoms): 19 to 44 s each on 8 vCPUs (AMD EPYC).", "RPBE single point of a molecule in the DFT code, with a search for lower electronic states, 4 runs (10 to 13 atoms): 9 to 26 s each on 8 vCPUs (AMD EPYC).", "HSE06-D3(BJ) single point of a molecule in the DFT code, with a search for lower electronic states, 4 runs (10 to 13 atoms): 22 to 54 s each on 8 vCPUs (AMD EPYC).", "ωB97M-V single point of a molecule in the DFT code, with a search for lower electronic states, 2 runs (10 to 13 atoms): 58 to 81 s each on 8 vCPUs (AMD EPYC).", "rev-vdW-DF2 single point, with a search for lower electronic states, 3 runs (165 to 168 atoms): 91 to 187 s each on 16 vCPUs (AMD EPYC, AMD EPYC 9755).", "RPBE single point, with a search for lower electronic states, 3 runs (165 to 168 atoms): 73 to 147 s each on 16 vCPUs (AMD EPYC 9755, Intel Xeon).", "HSE06-D3(BJ) single point, with a search for lower electronic states, 2 runs (165 to 168 atoms): 20 to 30 s each on one H200.", "ωB97M-V single point, with a search for lower electronic states, 2 runs (165 to 168 atoms): 54 to 82 s each on one H200.", "rev-vdW-DF2 single points on 4 structures in the DFT code, with a search for lower electronic states (178 atoms): 605 s on 16 vCPUs (Intel Xeon 6975P-C).", "RPBE single points on 4 structures in the DFT code, with a search for lower electronic states (178 atoms): 640 s on 16 vCPUs (Intel Xeon 6975P-C).", "HSE06-D3(BJ) single points on 4 structures in the DFT code, with a search for lower electronic states (178 atoms): 119 s on one H100.", "ωB97M-V single points on 4 structures in the DFT code, with a search for lower electronic states (178 atoms): 293 s on one H100.", "r²SCAN+rVV10 force constants by finite differences in the DFT code, 5 runs (165 to 178 atoms): 615 to 4,064 s each on 16 vCPUs (AMD EPYC, Intel Xeon 6975P-C, Intel Xeon Platinum 8488C).", "r²SCAN+rVV10 force constants by finite differences in the DFT code, 2 runs (10 to 13 atoms): 194 to 238 s each on 8 vCPUs (AMD EPYC).", "search for bound states with the learned potential PET-MAD and D3(BJ) (178 atoms): 901 s on 16 vCPUs (AMD EPYC).", "search for low forms with the learned potential PET-MAD and D3(BJ), 3 runs (160 to 168 atoms): 2,609 to 4,687 s each on 16 vCPUs (AMD EPYC, Intel Xeon).", "search for low forms with the learned potential PET-MAD and D3(BJ) (165 atoms): 3,458 s on 32 vCPUs (AMD EPYC).", "HSE06-D3(BJ) single point, with a search for lower electronic states (165 atoms): 23 s on one H100.", "ωB97M-V single point, with a search for lower electronic states (165 atoms): 79 s on one H100.", "r²SCAN+rVV10 relaxation of a molecule in the DFT code, with the learned potential OrbMol-v2 choosing the steps, 2 runs (10 to 13 atoms): 19 to 30 s each on 16 vCPUs (AMD EPYC).", "a run of the DFT code that needed more memory, 2 runs (10 to 13 atoms): 47 to 98 s each on 8 vCPUs (AMD EPYC).", "ωB97M-V single point of a molecule in the DFT code, with a search for lower electronic states, 2 runs (10 to 13 atoms): 16 to 26 s each on one H200."]}